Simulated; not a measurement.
{"property": "adsorption energy", "adsorbate": "Cl2", "adsorbate_name": "chlorine", "adsorbate_formula": "Cl2", "surface": "α-cristobalite SiO₂(101) with 4.9 single silanols per nm²", "series": ["Adsorption of the halogens on α-cristobalite SiO₂(101) with 4.9 single silanols per nm², changing the halogen", "Adsorption of chlorinating gases on α-cristobalite SiO₂(101) with 4.9 single silanols per nm², changing the gas", "Adsorption of Cl2 on hydroxylated crystalline oxides, changing the oxide", "Adsorption of Cl2 on hydroxylated SiO₂, changing its form and face", "Adsorption of Cl2 on the metals, nitrides and oxides that meet in selective deposition, changing the surface", "Adsorption of Cl2 on α-cristobalite SiO₂(101), changing how the surface is ended"], "definition": "The energy of the slab with one adsorbate, less those of the relaxed clean slab and the free adsorbate, so that a negative one means binding. It has no zero-point, thermal or spin–orbit term.", "method": "Plane-wave PAW DFT, with a dipole correction and Gaussian smearing of 0.01 eV, extrapolated to none. r²SCAN+rVV10 relaxed the slabs at a cutoff of 570 eV with the Γ point. rev-vdW-DF2, RPBE-D3, HSE06-D3 and ωB97M-V are self-consistent single points on those structures, at 510 eV (570 for ωB97M-V). D3 is the dftd3 library's, with zero damping for RPBE and Becke–Johnson damping for HSE06. The free adsorbate is in a box, at Γ. The DFT code's cutoffs are the middle of a smooth edge, and its single points have its search for lower electronic states. The slab's runs have no spin, and that with the adsorbate was tested for a magnetic state.", "slab": "The slab was cut from the bulk crystal, with two sheets of tetrahedra. Its lowest layers are held at the bulk's places, and their cut bonds are capped with H. Its top was annealed with the learned potential PET-MAD-S 1.6, and r²SCAN+rVV10 then chose among several forms. Its cell has 64 O, 32 Si and 16 H, and one adsorbate on one side, which is 0.61 per nm².", "search": "The learned potential PET-MAD with D3 proposed poses from 80 starts and 24 further moves. DFT took a few steps in 10 trials, and went on to relax 4. The search was for the whole molecule, and didn't look for its reactions, whose products may lie much lower. Starts were put in contact, so a barrier may lie between the gas and a structure here.", "known_errors": "Against 14 measured energies of small molecules on hydroxylated silica, r²SCAN+rVV10 failed our check. It missed them by 0.51 eV on average (95% of their mean), mostly binding too strongly, and changes between like cases by 0.30 eV (326%). The other methods' errors in the energies were 83% in rev-vdW-DF2, 78% in RPBE-D3, 101% in HSE06-D3 and 93% in ωB97M-V. All but one of those cases set a powder against the best site of a small patch of glass, which has deep hollows and strained Si. They leave out additions across a Si–O bond, by a rule made after the first results. On quartz, the one crystal, r²SCAN+rVV10's error was 5%. None of those adsorbates had Cl. In 76 adsorptions of molecules on silicon and, less often, its oxide and nitride, mostly weak ones, the mean differences from our values corrected to CCSD(T) were 8% (0.05 eV) for r²SCAN+rVV10, 10% for rev-vdW-DF2, 12% for ωB97M-V, 15% for RPBE-D3 and 17% for HSE06-D3. In 70 random cases, two searches that were at least as thorough as this one differed by over 0.05 eV in five (by up to 1.2 eV, or about 50%), and in a sixth only one of them found a minimum with the molecule whole. So a lower structure is missed in a few per cent or more. In 25 cases, 1.3 to 2 times the area moved the energy by 0.02 eV on average (1%), and 0.19 at most. In 27 cases on nine crystalline faces, a slab half as thick again moved it by 0.01 eV on average (1%) and 0.08 at most, but on rutile TiO₂(110) the thickness moved it by up to 0.3 eV (12%).", "adsorption_energy_eV": {"r²SCAN+rVV10": -0.36, "rev-vdW-DF2": -0.32, "RPBE-D3": -0.25, "HSE06-D3": -0.34, "ωB97M-V": -0.29}, "agreement": "The 5 functionals agree on the sign. They span 0.11 eV, or 31% of r²SCAN+rVV10's value.", "in_r²SCAN+rVV10": {"geometry": {"about": "A bond here is a distance within 0.4 Å of the sum of two covalent radii, or 0.3 Å with H.", "binding": "No atom of it is within bonding distance of the surface. It accepts 1 hydrogen bond.", "hydrogen_bonds_ang": [{"surface O–H···Cl": 2.37}], "height_of_its_lowest_Cl_over_the_outermost_O_ang": 1.17, "its_most_changed_bonds_free_and_adsorbed_ang": {"Cl–Cl": [[1.99, 2.019]]}, "largest_move_in_the_slab_but_for_H_ang": {"O": 0.37}, "shortest_distance_to_its_periodic_images_ang": 11.27}, "parts_of_the_energy_eV": {"straining_the_slab": 0.09, "straining_the_adsorbate": 0.01, "joining_the_two_in_those_shapes": -0.46}, "rVV10's_term_within_the_whole_eV": -0.14, "bader_charges_e": {"net_on_the_adsorbate's_atoms": -0.02, "at_its_closest_bonds_before_and_after": {"surface H (which had bonds to 1 O)": [0.62, 0.61], "adsorbate Cl": [0.0, -0.07]}}, "dipole_of_the_free_adsorbate_debye": 0.0, "shift_of_the_vacuum_level_on_adsorption_eV": -0.08, "vibrations": {"about": "Harmonic and unscaled. The slab is fixed. Modes against the surface are rough, and those under 100 cm⁻¹ aren't listed.", "free_per_cm": [554], "adsorbed_per_cm": [502, 128, 114], "change_of_zero_point_energy_on_adsorption_eV": 0.02}, "other_relaxed_structures": [{"binding": "No atom of it is within bonding distance of the surface, and it has no ordinary hydrogen bond.", "energy_from_the_same_zero_eV": -0.31}], "structure": {"about": "In Å, from the slab's nearest atom, with z along the outward normal.", "cell_ang": [[12.857, 0.0, 0.0], [-2.052, 12.692, 0.0], [0.0, 0.0, 25.0]], "adsorbate": ["Cl 0.38 -1.52 1.78", "Cl 2.03 -2.08 0.76"], "nearest_atoms_of_the_slab": ["H 0.00 0.00 0.00", "O 3.98 -2.77 -0.72", "H 3.12 0.16 -0.16", "H 4.88 -2.60 -0.42", "O 0.16 0.53 -0.79", "O 0.84 -1.56 -2.32", "O 3.78 0.84 -0.33", "O 2.22 -3.73 -2.45", "Si 3.77 -3.36 -2.22", "Si 0.74 -3.13 -2.70"]}}, "orbital_levels_from_the_vacuum_eV": {"about": "A thin slab's edges differ from a thick crystal's, and may be those of either face. An empty level within 1.2 eV of the vacuum is left out.", "r²SCAN+rVV10": {"clean_slab_over_the_whole_zone": {"highest_filled": -8.31, "lowest_empty": -1.59}, "free_adsorbate": {"highest_filled": -7.58, "lowest_empty": -4.12}, "with_the_adsorbate_on_the_mesh": {"highest_filled": -7.88, "lowest_empty": -4.23, "shares_of_those_on_the_adsorbate": [0.95, 0.93]}}, "HSE06": {"clean_slab_over_the_whole_zone": {"highest_filled": -9.17, "lowest_empty": -1.4}, "free_adsorbate": {"highest_filled": -8.32, "lowest_empty": -3.57}, "with_the_adsorbate_on_the_mesh": {"highest_filled": -8.61, "lowest_empty": -3.67, "shares_of_those_on_the_adsorbate": [0.96, 0.92]}}}, "runs_below": "They are those on the slab with its adsorbate, and any that ran out of memory. The references' had like inputs, and are left out with their warnings. The first steps were stopped after six on purpose, which the DFT code can call a failure.", "run_times": ["search for poses with the learned potential PET-MAD-S 1.6.0 and D3 (114 atoms): 525 s on 16 vCPUs (Intel Xeon).", "r²SCAN+rVV10 first steps from several poses in the DFT code, 3 runs (114 atoms): 139 to 323 s each on 8 vCPUs (AMD EPYC).", "r²SCAN+rVV10 relaxation, 4 runs (114 atoms): 50 to 252 s each on 8 vCPUs (AMD EPYC, Intel Xeon).", "r²SCAN+rVV10 forces at displaced structures, for vibrations, in the DFT code (114 atoms): 384 s on 8 vCPUs (AMD EPYC).", "r²SCAN+rVV10 single point, 2 runs (114 atoms): 96 to 206 s each on 8 vCPUs (AMD EPYC, Intel Xeon).", "rev-vdW-DF2 and RPBE single points (114 atoms): 37 s on 8 vCPUs (AMD EPYC).", "HSE06 single point (114 atoms): 13 s on one H200.", "ωB97M-V single point (114 atoms): 26 s on one H200."]}